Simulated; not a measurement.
{"formula": "HgCd(CO3)2", "space_group": "C2/c", "property": "Bader charges", "method": {"name": "r²SCAN, with Bader's analysis of the density", "program": "our DFT code", "known_error": "In our tests on over 100 crystals, our DFT code's and VASP's mean charges of an element differed by 0.01 e in the median, and by about 0.3 e at most, in perchlorates, where our DFT code's match a calculation with all the electrons."}, "notes": ["Sites are numbered by element in the order of the structure's list, and are given only where an element's atoms differ by 0.05 e or more.", "A Bader charge is not an oxidation state: in a salt it's usually smaller, and in an alloy it also counts how the atoms share the space.", "Our own script averages the atoms' charges, and gives any maximum of the density on a bond between two like atoms of a non-metal or metalloid to those atoms.", "The values leave out spin–orbit coupling.", "The remaining notes are on the crystal's structure and ground state.", "The gap of an oxide of Zn, Cd, In or tetravalent Sn in r²SCAN is often half the real one."], "structure": {"cell": {"a": 8.093, "b": 9.863, "c": 6.301, "beta": 105.44}, "sites": [["Hg", "4e", 0, 0.1183, 0.25], ["Cd", "4e", 0, 0.6015, 0.25], ["C", "8f", 0.2506, 0.3526, 0.2479], ["O", "8f", 0.1208, 0.4131, 0.1226], ["O", "8f", 0.1272, 0.0797, 0.6279], ["O", "8f", 0.2426, 0.279, 0.749]], "relaxed_in": "r²SCAN", "starting_structure": "a calculated one from the Alexandria database"}, "values": {"mean_charges_e": {"Hg": 1.25, "Cd": 1.45, "C": 2.37, "O": -1.24}, "charges_of_unlike_sites_e": {"O1": -1.27, "O2": -1.22, "O3": -1.22}, "mean_basin_volumes_Å3": {"Hg": 18.4, "Cd": 14.9, "C": 3.2, "O": 13.6}}, "ground_state": {"method": "r²SCAN", "program": "our DFT code", "energy_above_hull_meV_per_atom": 26, "magnetic_order": "none"}, "run_times": {"this_property": ["Our DFT code, r²SCAN single point with Bader charges (20 atoms, 160 k-points): 15 s on 16 vCPUs (Intel Xeon)."]}}